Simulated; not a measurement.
{"formula": "Y4InGaO", "space_group": "Cmcm", "property": "orbital make-up of the electronic states", "method": {"name": "r²SCAN, with Löwdin's projections of the states", "program": "our DFT code", "known_error": "In our tests on 61 crystals, our DFT code and VASP agreed within 0.05 eV on a centre and 1 point on a share nine times in ten, but another choice of orbitals often changes a share by 10 to 60% of itself, and typically moves a centre by 0.1 eV, or by 0.3 for an early metal's d and 0.7 for a metal's p."}, "notes": ["Our DFT code projects the states on free atoms' orbitals, made orthogonal by Löwdin's method, and our own script averages over energy, so counts and shares are approximate.", "A shell's centre is the mean energy of the middle 80% of its filled states, over all its element's atoms, and its marks are the means around their 10% and 90% points. Its count includes its share of the bonds, so a formally empty shell has one too.", "What a shell has below the lowest energy that is counted, as in the 2s bands of N, O and F, is left out, so its count can be short.", "Energies are from the Fermi level, and states are counted down to −12 eV, or −17 for In 5s and Ga 4s. A shell may have gaps between its marks, so its centre is a mean and needn't be a level. Weight in a distant band can pull a mark far out, and the centre too.", "Densities of states are of both spins, and are converged to about 5%, except beside narrow peaks and in dips. Those at the Fermi level are averaged over about 0.1 eV, so beside a steep edge they take in its tail.", "The rest of the states lies in shells that aren't named, such as most elements' outer s, or in no orbital, as between the atoms. Most metals' empty p shells aren't projected on, so their neighbours' counts and shares take in part of that weight.", "The d shell of Y is wide enough to take in part of the neighbours' states, so its weight in the filled states and at the Fermi level can be too high.", "These states are calculated without spin–orbit coupling, which would split In 5p."], "caution": "The crystal's structure or ground state is in some doubt; see the notes after the results.", "values": {"filled_shells": {"Y 4d": {"electrons_per_atom": 1.8, "centre_eV": -2.17, "lower_mark_eV": -6.2, "upper_mark_eV": -0.5}, "In 5s": {"electrons_per_atom": 1.2, "centre_eV": -5.66, "lower_mark_eV": -6.6, "upper_mark_eV": -4.1}, "In 5p": {"electrons_per_atom": 2.7, "centre_eV": -1.47, "lower_mark_eV": -2.8, "upper_mark_eV": -0.5}, "Ga 4s": {"electrons_per_atom": 1.2, "centre_eV": -6.08, "lower_mark_eV": -6.8, "upper_mark_eV": -4.7}, "Ga 4p": {"electrons_per_atom": 2.7, "centre_eV": -1.44, "lower_mark_eV": -2.7, "upper_mark_eV": -0.6}, "O 2p": {"electrons_per_atom": 4.9, "centre_eV": -6.14, "lower_mark_eV": -6.9, "upper_mark_eV": -5.3}}, "states_at_the_fermi_level_per_eV_per_atom": 0.18, "mean_states_per_eV_per_atom_in_ranges_from_the_fermi_level": {"−1.5 to 0 eV": 0.68, "−0.3 to 0 eV": 0.25, "0 to 0.3 eV": 0.29, "0 to 1.5 eV": 0.75}, "shares_at_the_fermi_level_percent": {"Y 4d": 60, "In 5p": 16, "Ga 4p": 13, "O 2p": 1, "In 5s": 1, "Ga 4s": 1, "the rest": 8}, "states_at_the_fermi_level_per_eV_per_atom_of_its_element": {"Y 4d": 0.19, "In 5s": 0.01, "In 5p": 0.21, "Ga 4s": 0.008, "Ga 4p": 0.17, "O 2p": 0.018}}, "structure": {"cell": {"a": 6.462, "b": 16.218, "c": 6.475}, "sites": [["Y", "4c", 0, 0.0682, 0.25], ["Y", "4c", 0, 0.4162, 0.25], ["Y", "8d", 0.25, 0.25, 0], ["In", "4c", 0, 0.6095, 0.25], ["Ga", "4c", 0, 0.8825, 0.25], ["O", "4c", 0, 0.2619, 0.25]], "relaxed_in": "r²SCAN", "starting_structure": "a calculated one from the Alexandria database"}, "ground_state": {"method": "r²SCAN", "program": "our DFT code", "energy_above_hull_meV_per_atom": 77, "magnetic_order": "none"}, "notes_on_the_results": {"notes": ["Within 1.5 eV of the Fermi level the density of states, per eV and atom and averaged over about 0.1 eV, is highest (1.38) at −1.00 eV. It stays above half of that from −1.23 to −0.53 eV. Within 1.5 eV of the Fermi level it is lowest (0.16) at +0.05 eV.", "The remaining notes are on the crystal's structure and ground state.", "The ground state's bands, in r²SCAN, touch or overlap only slightly, and that functional can close a real gap."]}, "run_times": {"this_property": ["Our DFT code, r²SCAN single point with density of states (14 atoms, 6×6×6 k-mesh, 1,210-point k-mesh for the density of states): 49 s on 16 vCPUs (AMD EPYC)."]}}